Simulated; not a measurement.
{"series": "A molecule breaks one of a surface atom's bonds (the proton's relay: none; the surface: α-cristobalite SiO₂(101) with 4.9 NH₂ per nm²; the site: 1; the bond: to NH₂; the atom's end groups: (NH₂); the atom's bonds to the solid: 3)", "what_changes": "the etchant", "about": "These values are gathered from the members' own records, and the series may have further members that aren't given here. A pair of members is compared in the methods that have both. The methods disagree on it if two put it in opposite orders, each by more than any stated margin, and it's otherwise too close to tell if one is within that margin. Signs are counted likewise. A percentage is null where the mean size is within the margin. Agreement between methods doesn't show that they're right.", "quantities": [{"quantity": "the barrier from the lowest earlier minimum on the surface to the saddle, in eV", "methods_and_checks": ["Plane-wave PAW DFT on slabs in VASP 6.6.1, with no zero-point terms. A learned potential proposed the structures, r²SCAN+rVV10 converged them, and any other method is a single point on those. Where 17 saddles from the same search were set against experiments, mostly for small molecules on silicon and metals, r²SCAN+rVV10's energy from the gas was off by 0.38 eV on average (70% of their mean size), and too low in 16. Against seven measured activation energies of eliminations from silanes, halodisilanes and germanes in the gas, r²SCAN+rVV10 with zero-point terms was off by 0.18 eV on average (8%), and missed our mark on the changes between like reactions (0.28 eV off, or about 100% of their mean size). On those molecules ωB97M-V (7%) and CCSD(T) (5%) met our marks. The highest step of one atom's removal didn't predict the measured activation energies of eight whole etches of Si and SiO₂, and missed our mark. Three of those, all by halogens or their atoms, had a stage for which no path to a stable product was found, and the other five were off by 0.8 eV on average (about 80%). These checks, and any counts of repeated searches, are from calculations in our DFT code, another code. The quickest 26 of 28 steps that were searched afresh in both codes had the same sort of outcome, though in one a search found only a part of the path. Their r²SCAN+rVV10 barriers and other energies differed by a mean 0.018 eV (under 2%), and by at most 0.05 eV but for two reaction energies (0.13 and 0.28 eV), whose searches probably found different products. The other 2 weren't compared. RPBE has no dispersion term, so can put a state that dispersion binds, as it does a large adsorbed molecule, far too high. The methods' agreement is therefore also counted without it. A value “on a cluster” is a hybrid's on the slab, corrected to the named method on a cluster that is cut from it, and so isn't independent of that hybrid's."], "members": [{"member": "HCl", "note": "Its own record lists a doubt. Its path starts with one bond already parted, for which no saddle was located. In its adsorbed complex a proton is shared or has passed to a base.", "r²SCAN+rVV10": 0.82, "CCSD(T) on a cluster": 0.81, "HSE06-D3(BJ)": 0.84, "rev-vdW-DF2": 0.81, "RPBE": 0.89, "ωB97M-V on a cluster": 0.75}, {"member": "HF", "note": "Its own record lists a doubt.", "r²SCAN+rVV10": 0.91, "CCSD(T) on a cluster": 1.07, "HSE06-D3(BJ)": 1.0, "rev-vdW-DF2": 0.86, "RPBE": 1.0, "ωB97M-V on a cluster": 0.97}, {"member": "H₂O", "note": "Its own record lists a doubt.", "r²SCAN+rVV10": 1.4, "CCSD(T) on a cluster": 1.61, "HSE06-D3(BJ)": 1.48, "rev-vdW-DF2": 1.32, "RPBE": 1.47, "ωB97M-V on a cluster": 1.54}], "agreement": {"margin": 0.03, "all methods but CCSD(T) on a cluster and RPBE and ωB97M-V on a cluster": {"on_each_member's_sign": {"agree": 3, "disagree": 0}, "on_each_pair's_order": {"agree": 3, "disagree": 0}}, "all methods": {"on_each_member's_sign": {"agree": 3, "disagree": 0}, "on_each_pair's_order": {"agree": 3, "disagree": 0}}, "HSE06-D3(BJ) against r²SCAN+rVV10": {"on_each_member's_sign": {"agree": 3, "disagree": 0}, "on_each_pair's_order": {"agree": 3, "disagree": 0}, "mean_difference": 0.0633, "mean_absolute_difference_as_percent_of_the_mean_size": 6.1, "mean_absolute_difference_in_changes_between_members_as_percent_of_their_mean_size": 12.1}, "rev-vdW-DF2 against r²SCAN+rVV10": {"on_each_member's_sign": {"agree": 3, "disagree": 0}, "on_each_pair's_order": {"agree": 3, "disagree": 0}, "mean_difference": -0.0467, "mean_absolute_difference_as_percent_of_the_mean_size": 4.5, "mean_absolute_difference_in_changes_between_members_as_percent_of_their_mean_size": 12.1}, "CCSD(T) on a cluster against r²SCAN+rVV10": {"on_each_member's_sign": {"agree": 3, "disagree": 0}, "on_each_pair's_order": {"agree": 3, "disagree": 0}, "mean_difference": 0.12, "mean_absolute_difference_as_percent_of_the_mean_size": 12.1, "mean_absolute_difference_in_changes_between_members_as_percent_of_their_mean_size": 37.9}, "RPBE against r²SCAN+rVV10": {"on_each_member's_sign": {"agree": 3, "disagree": 0}, "on_each_pair's_order": {"agree": 3, "disagree": 0}, "mean_difference": 0.0767, "mean_absolute_difference_as_percent_of_the_mean_size": 7.3, "mean_absolute_difference_in_changes_between_members_as_percent_of_their_mean_size": 3.4}, "ωB97M-V on a cluster against r²SCAN+rVV10": {"on_each_member's_sign": {"agree": 3, "disagree": 0}, "on_each_pair's_order": {"agree": 3, "disagree": 0}, "mean_difference": 0.0433, "mean_absolute_difference_as_percent_of_the_mean_size": 8.6, "mean_absolute_difference_in_changes_between_members_as_percent_of_their_mean_size": 36.2}}}, {"quantity": "the largest rise on the whole way from the reactants to the products, any desorption included, in eV", "methods_and_checks": ["Plane-wave PAW DFT on slabs in VASP 6.6.1, with no zero-point terms. A learned potential proposed the structures, r²SCAN+rVV10 converged them, and any other method is a single point on those. Where 17 saddles from the same search were set against experiments, mostly for small molecules on silicon and metals, r²SCAN+rVV10's energy from the gas was off by 0.38 eV on average (70% of their mean size), and too low in 16. Against seven measured activation energies of eliminations from silanes, halodisilanes and germanes in the gas, r²SCAN+rVV10 with zero-point terms was off by 0.18 eV on average (8%), and missed our mark on the changes between like reactions (0.28 eV off, or about 100% of their mean size). On those molecules ωB97M-V (7%) and CCSD(T) (5%) met our marks. The highest step of one atom's removal didn't predict the measured activation energies of eight whole etches of Si and SiO₂, and missed our mark. Three of those, all by halogens or their atoms, had a stage for which no path to a stable product was found, and the other five were off by 0.8 eV on average (about 80%). These checks, and any counts of repeated searches, are from calculations in our DFT code, another code. The quickest 26 of 28 steps that were searched afresh in both codes had the same sort of outcome, though in one a search found only a part of the path. Their r²SCAN+rVV10 barriers and other energies differed by a mean 0.018 eV (under 2%), and by at most 0.05 eV but for two reaction energies (0.13 and 0.28 eV), whose searches probably found different products. The other 2 weren't compared. RPBE has no dispersion term, so can put a state that dispersion binds, as it does a large adsorbed molecule, far too high. The methods' agreement is therefore also counted without it. A value “on a cluster” is a hybrid's on the slab, corrected to the named method on a cluster that is cut from it, and so isn't independent of that hybrid's."], "members": [{"member": "HCl", "note": "Its own record lists a doubt. Its path starts with one bond already parted, for which no saddle was located. In its adsorbed complex a proton is shared or has passed to a base.", "r²SCAN+rVV10": 0.82, "CCSD(T) on a cluster": 0.81, "HSE06-D3(BJ)": 0.84, "rev-vdW-DF2": 0.81, "RPBE": 0.89, "ωB97M-V on a cluster": 0.75}, {"member": "HF", "note": "Its own record lists a doubt.", "r²SCAN+rVV10": 0.91, "CCSD(T) on a cluster": 1.07, "HSE06-D3(BJ)": 1.0, "rev-vdW-DF2": 0.86, "RPBE": 1.0, "ωB97M-V on a cluster": 0.97}, {"member": "H₂O", "note": "Its own record lists a doubt.", "r²SCAN+rVV10": 1.4, "CCSD(T) on a cluster": 1.61, "HSE06-D3(BJ)": 1.48, "rev-vdW-DF2": 1.32, "RPBE": 1.47, "ωB97M-V on a cluster": 1.54}], "agreement": {"margin": 0.03, "all methods but CCSD(T) on a cluster and RPBE and ωB97M-V on a cluster": {"on_each_member's_sign": {"agree": 3, "disagree": 0}, "on_each_pair's_order": {"agree": 3, "disagree": 0}}, "all methods": {"on_each_member's_sign": {"agree": 3, "disagree": 0}, "on_each_pair's_order": {"agree": 3, "disagree": 0}}, "HSE06-D3(BJ) against r²SCAN+rVV10": {"on_each_member's_sign": {"agree": 3, "disagree": 0}, "on_each_pair's_order": {"agree": 3, "disagree": 0}, "mean_difference": 0.0633, "mean_absolute_difference_as_percent_of_the_mean_size": 6.1, "mean_absolute_difference_in_changes_between_members_as_percent_of_their_mean_size": 12.1}, "rev-vdW-DF2 against r²SCAN+rVV10": {"on_each_member's_sign": {"agree": 3, "disagree": 0}, "on_each_pair's_order": {"agree": 3, "disagree": 0}, "mean_difference": -0.0467, "mean_absolute_difference_as_percent_of_the_mean_size": 4.5, "mean_absolute_difference_in_changes_between_members_as_percent_of_their_mean_size": 12.1}, "CCSD(T) on a cluster against r²SCAN+rVV10": {"on_each_member's_sign": {"agree": 3, "disagree": 0}, "on_each_pair's_order": {"agree": 3, "disagree": 0}, "mean_difference": 0.12, "mean_absolute_difference_as_percent_of_the_mean_size": 12.1, "mean_absolute_difference_in_changes_between_members_as_percent_of_their_mean_size": 37.9}, "RPBE against r²SCAN+rVV10": {"on_each_member's_sign": {"agree": 3, "disagree": 0}, "on_each_pair's_order": {"agree": 3, "disagree": 0}, "mean_difference": 0.0767, "mean_absolute_difference_as_percent_of_the_mean_size": 7.3, "mean_absolute_difference_in_changes_between_members_as_percent_of_their_mean_size": 3.4}, "ωB97M-V on a cluster against r²SCAN+rVV10": {"on_each_member's_sign": {"agree": 3, "disagree": 0}, "on_each_pair's_order": {"agree": 3, "disagree": 0}, "mean_difference": 0.0433, "mean_absolute_difference_as_percent_of_the_mean_size": 8.6, "mean_absolute_difference_in_changes_between_members_as_percent_of_their_mean_size": 36.2}}}, {"quantity": "the saddle's energy from the gas, in eV", "methods_and_checks": ["Plane-wave PAW DFT on slabs in VASP 6.6.1, with no zero-point terms. A learned potential proposed the structures, r²SCAN+rVV10 converged them, and any other method is a single point on those. Where 17 saddles from the same search were set against experiments, mostly for small molecules on silicon and metals, r²SCAN+rVV10's energy from the gas was off by 0.38 eV on average (70% of their mean size), and too low in 16. Against seven measured activation energies of eliminations from silanes, halodisilanes and germanes in the gas, r²SCAN+rVV10 with zero-point terms was off by 0.18 eV on average (8%), and missed our mark on the changes between like reactions (0.28 eV off, or about 100% of their mean size). On those molecules ωB97M-V (7%) and CCSD(T) (5%) met our marks. The highest step of one atom's removal didn't predict the measured activation energies of eight whole etches of Si and SiO₂, and missed our mark. Three of those, all by halogens or their atoms, had a stage for which no path to a stable product was found, and the other five were off by 0.8 eV on average (about 80%). These checks, and any counts of repeated searches, are from calculations in our DFT code, another code. The quickest 26 of 28 steps that were searched afresh in both codes had the same sort of outcome, though in one a search found only a part of the path. Their r²SCAN+rVV10 barriers and other energies differed by a mean 0.018 eV (under 2%), and by at most 0.05 eV but for two reaction energies (0.13 and 0.28 eV), whose searches probably found different products. The other 2 weren't compared. RPBE has no dispersion term, so can put a state that dispersion binds, as it does a large adsorbed molecule, far too high. The methods' agreement is therefore also counted without it. A value “on a cluster” is a hybrid's on the slab, corrected to the named method on a cluster that is cut from it, and so isn't independent of that hybrid's."], "members": [{"member": "HCl", "note": "Its own record lists a doubt. Its path starts with one bond already parted, for which no saddle was located. In its adsorbed complex a proton is shared or has passed to a base.", "r²SCAN+rVV10": 0.05, "CCSD(T) on a cluster": 0.22, "HSE06-D3(BJ)": 0.06, "rev-vdW-DF2": 0.11, "RPBE": 0.54, "ωB97M-V on a cluster": 0.11}, {"member": "HF", "note": "Its own record lists a doubt.", "r²SCAN+rVV10": 0.22, "CCSD(T) on a cluster": 0.49, "HSE06-D3(BJ)": 0.34, "rev-vdW-DF2": 0.21, "RPBE": 0.53, "ωB97M-V on a cluster": 0.36}, {"member": "H₂O", "note": "Its own record lists a doubt.", "r²SCAN+rVV10": 0.82, "CCSD(T) on a cluster": 1.11, "HSE06-D3(BJ)": 0.95, "rev-vdW-DF2": 0.81, "RPBE": 1.25, "ωB97M-V on a cluster": 1.01}], "agreement": {"margin": 0.03, "all methods but CCSD(T) on a cluster and RPBE and ωB97M-V on a cluster": {"on_each_member's_sign": {"agree": 3, "disagree": 0}, "on_each_pair's_order": {"agree": 3, "disagree": 0}}, "all methods": {"on_each_member's_sign": {"agree": 3, "disagree": 0}, "on_each_pair's_order": {"agree": 2, "disagree": 0, "too_close_to_tell": 1}}, "HSE06-D3(BJ) against r²SCAN+rVV10": {"on_each_member's_sign": {"agree": 3, "disagree": 0}, "on_each_pair's_order": {"agree": 3, "disagree": 0}, "mean_difference": 0.0867, "mean_absolute_difference_as_percent_of_the_mean_size": 23.9, "mean_absolute_difference_in_changes_between_members_as_percent_of_their_mean_size": 15.6}, "rev-vdW-DF2 against r²SCAN+rVV10": {"on_each_member's_sign": {"agree": 3, "disagree": 0}, "on_each_pair's_order": {"agree": 3, "disagree": 0}, "mean_difference": 0.0133, "mean_absolute_difference_as_percent_of_the_mean_size": 7.3, "mean_absolute_difference_in_changes_between_members_as_percent_of_their_mean_size": 9.1}, "CCSD(T) on a cluster against r²SCAN+rVV10": {"on_each_member's_sign": {"agree": 3, "disagree": 0}, "on_each_pair's_order": {"agree": 3, "disagree": 0}, "mean_difference": 0.243, "mean_absolute_difference_as_percent_of_the_mean_size": 67.0, "mean_absolute_difference_in_changes_between_members_as_percent_of_their_mean_size": 15.6}, "RPBE against r²SCAN+rVV10": {"on_each_member's_sign": {"agree": 3, "disagree": 0}, "on_each_pair's_order": {"agree": 2, "disagree": 0, "too_close_to_tell": 1}, "mean_difference": 0.41, "mean_absolute_difference_as_percent_of_the_mean_size": 112.8, "mean_absolute_difference_in_changes_between_members_as_percent_of_their_mean_size": 23.4}, "ωB97M-V on a cluster against r²SCAN+rVV10": {"on_each_member's_sign": {"agree": 3, "disagree": 0}, "on_each_pair's_order": {"agree": 3, "disagree": 0}, "mean_difference": 0.13, "mean_absolute_difference_as_percent_of_the_mean_size": 35.8, "mean_absolute_difference_in_changes_between_members_as_percent_of_their_mean_size": 16.9}}}, {"quantity": "the adsorption energy, in eV", "methods_and_checks": ["Plane-wave PAW DFT on slabs in VASP 6.6.1, with no zero-point terms. A learned potential proposed the structures, r²SCAN+rVV10 converged them, and any other method is a single point on those. Where 17 saddles from the same search were set against experiments, mostly for small molecules on silicon and metals, r²SCAN+rVV10's energy from the gas was off by 0.38 eV on average (70% of their mean size), and too low in 16. Against seven measured activation energies of eliminations from silanes, halodisilanes and germanes in the gas, r²SCAN+rVV10 with zero-point terms was off by 0.18 eV on average (8%), and missed our mark on the changes between like reactions (0.28 eV off, or about 100% of their mean size). On those molecules ωB97M-V (7%) and CCSD(T) (5%) met our marks. The highest step of one atom's removal didn't predict the measured activation energies of eight whole etches of Si and SiO₂, and missed our mark. Three of those, all by halogens or their atoms, had a stage for which no path to a stable product was found, and the other five were off by 0.8 eV on average (about 80%). These checks, and any counts of repeated searches, are from calculations in our DFT code, another code. The quickest 26 of 28 steps that were searched afresh in both codes had the same sort of outcome, though in one a search found only a part of the path. Their r²SCAN+rVV10 barriers and other energies differed by a mean 0.018 eV (under 2%), and by at most 0.05 eV but for two reaction energies (0.13 and 0.28 eV), whose searches probably found different products. The other 2 weren't compared. RPBE has no dispersion term, so can put a state that dispersion binds, as it does a large adsorbed molecule, far too high. The methods' agreement is therefore also counted without it. A value “on a cluster” is a hybrid's on the slab, corrected to the named method on a cluster that is cut from it, and so isn't independent of that hybrid's."], "members": [{"member": "HCl", "note": "Its own record lists a doubt. Its path starts with one bond already parted, for which no saddle was located. In its adsorbed complex a proton is shared or has passed to a base.", "r²SCAN+rVV10": -0.78, "CCSD(T) on a cluster": -0.59, "HSE06-D3(BJ)": -0.78, "rev-vdW-DF2": -0.7, "RPBE": -0.35, "ωB97M-V on a cluster": -0.63}, {"member": "HF", "note": "Its own record lists a doubt.", "r²SCAN+rVV10": -0.7, "CCSD(T) on a cluster": -0.58, "HSE06-D3(BJ)": -0.66, "rev-vdW-DF2": -0.66, "RPBE": -0.47, "ωB97M-V on a cluster": -0.61}, {"member": "H₂O", "note": "Its own record lists a doubt.", "r²SCAN+rVV10": -0.58, "CCSD(T) on a cluster": -0.5, "HSE06-D3(BJ)": -0.53, "rev-vdW-DF2": -0.51, "RPBE": -0.21, "ωB97M-V on a cluster": -0.52}], "agreement": {"margin": 0.03, "all methods but CCSD(T) on a cluster and RPBE and ωB97M-V on a cluster": {"on_each_member's_sign": {"agree": 3, "disagree": 0}, "on_each_pair's_order": {"agree": 3, "disagree": 0}}, "all methods": {"on_each_member's_sign": {"agree": 3, "disagree": 0}, "on_each_pair's_order": {"agree": 2, "disagree": 1}}, "HSE06-D3(BJ) against r²SCAN+rVV10": {"on_each_member's_sign": {"agree": 3, "disagree": 0}, "on_each_pair's_order": {"agree": 3, "disagree": 0}, "mean_difference": 0.03, "mean_absolute_difference_as_percent_of_the_mean_size": 4.4, "mean_absolute_difference_in_changes_between_members_as_percent_of_their_mean_size": 25.0}, "rev-vdW-DF2 against r²SCAN+rVV10": {"on_each_member's_sign": {"agree": 3, "disagree": 0}, "on_each_pair's_order": {"agree": 3, "disagree": 0}, "mean_difference": 0.0633, "mean_absolute_difference_as_percent_of_the_mean_size": 9.2, "mean_absolute_difference_in_changes_between_members_as_percent_of_their_mean_size": 20.0}, "CCSD(T) on a cluster against r²SCAN+rVV10": {"on_each_member's_sign": {"agree": 3, "disagree": 0}, "on_each_pair's_order": {"agree": 2, "disagree": 0, "too_close_to_tell": 1}, "mean_difference": 0.13, "mean_absolute_difference_as_percent_of_the_mean_size": 18.9, "mean_absolute_difference_in_changes_between_members_as_percent_of_their_mean_size": 55.0}, "RPBE against r²SCAN+rVV10": {"on_each_member's_sign": {"agree": 3, "disagree": 0}, "on_each_pair's_order": {"agree": 2, "disagree": 1}, "mean_difference": 0.343, "mean_absolute_difference_as_percent_of_the_mean_size": 50.0, "mean_absolute_difference_in_changes_between_members_as_percent_of_their_mean_size": 100.0}, "ωB97M-V on a cluster against r²SCAN+rVV10": {"on_each_member's_sign": {"agree": 3, "disagree": 0}, "on_each_pair's_order": {"agree": 2, "disagree": 0, "too_close_to_tell": 1}, "mean_difference": 0.1, "mean_absolute_difference_as_percent_of_the_mean_size": 14.6, "mean_absolute_difference_in_changes_between_members_as_percent_of_their_mean_size": 45.0}}}, {"quantity": "the reaction energy, in eV", "methods_and_checks": ["Plane-wave PAW DFT on slabs in VASP 6.6.1, with no zero-point terms. A learned potential proposed the structures, r²SCAN+rVV10 converged them, and any other method is a single point on those. Where 17 saddles from the same search were set against experiments, mostly for small molecules on silicon and metals, r²SCAN+rVV10's energy from the gas was off by 0.38 eV on average (70% of their mean size), and too low in 16. Against seven measured activation energies of eliminations from silanes, halodisilanes and germanes in the gas, r²SCAN+rVV10 with zero-point terms was off by 0.18 eV on average (8%), and missed our mark on the changes between like reactions (0.28 eV off, or about 100% of their mean size). On those molecules ωB97M-V (7%) and CCSD(T) (5%) met our marks. The highest step of one atom's removal didn't predict the measured activation energies of eight whole etches of Si and SiO₂, and missed our mark. Three of those, all by halogens or their atoms, had a stage for which no path to a stable product was found, and the other five were off by 0.8 eV on average (about 80%). These checks, and any counts of repeated searches, are from calculations in our DFT code, another code. The quickest 26 of 28 steps that were searched afresh in both codes had the same sort of outcome, though in one a search found only a part of the path. Their r²SCAN+rVV10 barriers and other energies differed by a mean 0.018 eV (under 2%), and by at most 0.05 eV but for two reaction energies (0.13 and 0.28 eV), whose searches probably found different products. The other 2 weren't compared. RPBE has no dispersion term, so can put a state that dispersion binds, as it does a large adsorbed molecule, far too high. The methods' agreement is therefore also counted without it. A value “on a cluster” is a hybrid's on the slab, corrected to the named method on a cluster that is cut from it, and so isn't independent of that hybrid's."], "members": [{"member": "HCl", "note": "Its own record lists a doubt. In its adsorbed complex a proton is shared or has passed to a base.", "r²SCAN+rVV10": -0.32, "CCSD(T) on a cluster": -0.29, "HSE06-D3(BJ)": -0.34, "rev-vdW-DF2": -0.29, "RPBE": -0.33, "ωB97M-V on a cluster": -0.3}, {"member": "HF", "note": "Its own record lists a doubt. It's to the lowest product found. The path's own is -0.71 eV in r²SCAN+rVV10.", "r²SCAN+rVV10": -0.85, "HSE06-D3(BJ)": -0.76, "rev-vdW-DF2": -0.75, "RPBE": -0.91}, {"member": "H₂O", "note": "Its own record lists a doubt. It's to the lowest product found. The path's own is -0.37 eV in r²SCAN+rVV10.", "r²SCAN+rVV10": -0.58, "HSE06-D3(BJ)": -0.51, "rev-vdW-DF2": -0.54, "RPBE": -0.56}], "agreement": {"margin": 0.03, "all methods but CCSD(T) on a cluster and RPBE and ωB97M-V on a cluster": {"on_each_member's_sign": {"agree": 3, "disagree": 0}, "on_each_pair's_order": {"agree": 3, "disagree": 0}}, "all methods": {"on_each_member's_sign": {"agree": 3, "disagree": 0}, "on_each_pair's_order": {"agree": 3, "disagree": 0}}, "HSE06-D3(BJ) against r²SCAN+rVV10": {"on_each_member's_sign": {"agree": 3, "disagree": 0}, "on_each_pair's_order": {"agree": 3, "disagree": 0}, "mean_difference": 0.0467, "mean_absolute_difference_as_percent_of_the_mean_size": 10.3, "mean_absolute_difference_in_changes_between_members_as_percent_of_their_mean_size": 20.8}, "rev-vdW-DF2 against r²SCAN+rVV10": {"on_each_member's_sign": {"agree": 3, "disagree": 0}, "on_each_pair's_order": {"agree": 3, "disagree": 0}, "mean_difference": 0.0567, "mean_absolute_difference_as_percent_of_the_mean_size": 9.7, "mean_absolute_difference_in_changes_between_members_as_percent_of_their_mean_size": 13.2}, "RPBE against r²SCAN+rVV10": {"on_each_member's_sign": {"agree": 3, "disagree": 0}, "on_each_pair's_order": {"agree": 3, "disagree": 0}, "mean_difference": -0.0167, "mean_absolute_difference_as_percent_of_the_mean_size": 5.1, "mean_absolute_difference_in_changes_between_members_as_percent_of_their_mean_size": 15.1}}}]}